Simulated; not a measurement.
{"formula": "ScRuPdSn", "space_group": "F-43m", "property": "Mössbauer parameters", "of": {"nucleus": "119Sn"}, "method": {"name": "r²SCAN", "program": "dft", "known_error": "In our tests its isomer shifts missed 27 measured ones by 0.12 mm/s on average, and its splittings were typically a quarter off, and too large for tin(II)."}, "notes": ["The parameters are for atoms at rest. Velocities are for the γ ray of 23.87 keV.", "The hyperfine field rests on the calculated magnetic order, leaves out its orbital and dipolar parts, and isn't given as a value. At Sb in Pd₂MnSb it was 15% too large (Phys. Rev. C 13, OSTI 7362589).", "The isomer shift is against CaSnO₃ or SnO₂, from the density at the nucleus by a straight line that is fitted to the measured shifts of 27 sites. How well it ranks similar crystals hasn't been tested.", "The values leave out spin–orbit coupling."], "caution": "Some of these results are doubtful; see the notes after them.", "values": {"sites": {"Sn": {"isomer_shift_mm_per_s": 1.32, "quadrupole_splitting_mm_per_s": 0, "contact_hyperfine_field_T": null}}}, "structure": {"cell": {"a": 6.451}, "sites": [["Sc", "4a", 0, 0, 0], ["Ru", "4c", 0.25, 0.25, 0.25], ["Pd", "4d", 0.75, 0.75, 0.75], ["Sn", "4b", 0.5, 0.5, 0.5]], "relaxed_in": "r²SCAN", "starting_structure": "a calculated one from the Open Quantum Materials Database"}, "ground_state": {"method": "r²SCAN", "program": "dft", "energy_above_hull_meV_per_atom": 57, "magnetic_order": "ferromagnetic", "kind_of_order_is_decided_in_this_method": false}, "notes_on_the_results": {"notes": ["The run for the nuclei lost most of the crystal's weak moments, so its values aren't those of the magnetic state.", "At Sn the calculation gives a contact hyperfine field of +0.6 T, counted as positive along the crystal's net spin moment.", "By Löwdin's projections, Sn's valence shell holds 1.30 s and 2.96 p electrons. These counts move charge from anions to cations, so they compare only between sites with like neighbours, and to about 0.03 electron. In a few test crystals an s electron was worth about +3.6 mm/s of shift, and a p electron −0.4.", "The remaining notes are on the crystal's structure and ground state.", "The magnetic order is undecided, since the lowest states are too close to rank with confidence. DFT often gives a metal weak moments that the real one lacks, so this one's may not be real."]}, "run_times": {"this_property": ["r²SCAN single point with electric field gradients (4 atoms, 25×25×25 k-mesh, spin-polarised): 1.9 min on 16 vCPUs (AMD EPYC).", "r²SCAN single point with electric field gradients (4 atoms, 18×18×18 k-mesh, spin-polarised): 1.9 min on 4 vCPUs (AMD EPYC).", "r²SCAN single point (4 atoms, 15×15×15 k-mesh, spin-polarised): 84 s on 4 vCPUs (AMD EPYC).", "Together these used 43 vCPU-minutes."]}}